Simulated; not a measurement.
{"property": "capture of carriers at a defect's level", "host": "4H-SiC", "formula": "SiC", "space_group": "P6_3mc", "defect": "an interstitial Ta", "symbol": "Ta_i", "level": "(+1/0)", "series": ["Capture at the levels of Ta_i in 4H-SiC", "Capture at the (+1/0) level of Ta_i in 4H-SiC, alone and with a neighbouring defect", "Capture at the (+1/0) level of interstitials in 4H-SiC", "Capture at the (+1/0) level of interstitial Ta, in several hosts"], "method": "Every value is calculated by DFT, and not measured, in our plane-wave PAW DFT code. Each is under its method's name: the screened hybrid HSE06; DD-r²SCAN, which is r²SCAN with a share of 1/ε∞ = 0.151 of unscreened exact exchange; the middle-range hybrid HISS; or plain r²SCAN, whose gap is too narrow. The cell has 160 sites, on r²SCAN's lattice, with a shifted 2×2×2 k-mesh and smooth cutoffs centred on 390 eV (HSE06, DD-r²SCAN, HISS and r²SCAN). Each charge's start came from a search of many sites, shapes and spins in r²SCAN and HSE06. HSE06 relaxed those starts. To find two states that a downhill path joins, one charge's structure is then given the other charge and relaxed. Each method relaxed both states at those spins, and followed each along the line through the minima, with closed shells kept unpolarised. Lower electronic states were searched for at both minima's structures, and not at the other points. The points take a looser SCF tolerance than the default, which moved a test's energy by under 0.2 meV. Where the carrier leaves its orbital on the defect, the difference of the two curves is extended as a straight line. Levels have Kumagai and Oba's correction (Phys. Rev. B 89, 195205), and count from that method's own band edges. The ions beyond the cell are added, as a second vibration that a point charge displaces, to the relaxation energies, Huang–Rhys factors, light, barriers and cross-sections. Cross-sections follow Alkauskas, Yan and Van de Walle (Phys. Rev. B 90, 075202), on each method's anharmonic curves. All take HSE06's electron–phonon coupling with the bands within 26 meV of the edge, uncorrected for the cell's charge, and a point charge's Sommerfeld factor at HSE06's harmonic mean mass. That analysis is by our own code. There is no spin–orbit coupling, dispersion term, vibrational entropy or narrowing of the gap by vibrations.", "lab_check": {"result": "This kind missed most of the marks that were set before it was compared with measurements. Only its levels passed. The figures are HSE06's, mostly for Si, Ge and GaN, and no gate oxide or silicon nitride was checked.", "levels": "Passed in HSE06 and DD-r²SCAN, and missed in the other two. 55 of 57 were found, and missed by 0.13 eV on average (10% of the gap), and by up to 0.67. DD-r²SCAN's missed by 0.13, HISS's by 0.18 and r²SCAN's by 0.28. Differences within a host missed by 0.14 eV, which is 90% of their mean size, though those over 0.2 eV had the right sign in 93% of pairs. The only three in oxides (Ga₂O₃ and ZnO) were all about 0.4 eV too shallow (34 to 71% of their depth). HSE06's gaps of GaN and AlN are 8% too narrow, and the other hybrids' 5 to 16% too wide. Oxides' gaps may be further off.", "relaxation_energies": "Missed. 20 were too large by 0.17 eV on average (53% of the measured mean), as an offset and not a factor, and the other hybrids' were larger still. In GaN about 0.07 eV of that comes from how the measured ones are defined. Changes within a host were good to 28%, and those over 0.1 eV had the right sign in 96% of pairs. Ten phonon energies were 37% too low, largely as they leave out the ions beyond the cell.", "light": "Missed. All 16 energies were too low, by 0.45 eV on average (17%; DD-r²SCAN's missed by 12% and HISS's by 11%) and by up to 1.3 in ZnO, though changes over 0.2 eV within a host all had the right sign. Ten widths in GaN were within 11% on average, but their order was unreliable.", "cross_sections": "Missed badly. 30 of 44 got a value. The 16 that release under three times their relaxation energy were off by a median factor of 10, and by up to 10⁵. The other 14 were off by a median factor of about 6,000, and by up to 10¹⁰ or more, nearly all too low, as were all 7 at attractive centres.", "barriers": "Missed. The cross-sections' own had a value for only 11, which missed by 0.02 eV on average, or as much as their size. Of the 16 classical barriers on the curves, 8 were under 0.1 eV, and the rest were 0.12 to 2.3 eV. So a high barrier or a small cross-section here doesn't show that the real capture is slow."}, "known_error": "A random sample, of 69 levels of 25 defects, was repeated in HSE06 in a cell about twice as large, at one k-point. In gaps over 2 eV the levels moved by 0.3% of the gap on average, the relaxation energies by 1.5% of their mean and the barriers by 5% of theirs. In narrower gaps those were 1.3%, 7% and 27%, the last mostly in a few cases. Cross-sections typically moved under twofold, but at worst by over 10⁵ (in Ge). By the later, fuller set of those repeats, about one in nine distances between the minima, and one in seven Huang–Rhys factors, moved by 10% or more. Searching 26 crossings in all coordinates changed their barriers by about 20% of their mean, and lowered 5 by over 0.1 eV. In a small cell, VASP's HSE06 repeated 172 sums of the two relaxation energies to 0.3% of their mean in the wider gaps, and to 0.5% in the narrower. In one more it ended in another electronic state, and was 55% higher. A barrier that rests on an extended curve is rough. Searching 47 defects again, with three times the random moves, found a state that was over 0.1 eV lower at 5 of their 154 stable charges (3%), all in oxides.", "definitions": "Q is the mass-weighted distance along the straight line from the higher charge's minimum (x = 0) to the lower's (x = 1). A charge's relaxation energy is its energy at the other's structure above its own minimum. Its phonon energy is from the cell's curvature along Q about that minimum, and its Huang–Rhys factor counts the phonons in its relaxation. A barrier on the curves is the least classical energy at which the two states meet, with the carrier at its band's edge. Tunnelling or a crossing off the line can make a real activation energy far lower, and a repulsive centre's field adds to it. Marcus's is (released − λ)²/4λ, for the mean relaxation energy λ, where the two are within twofold. A capture is inverted if it releases more than the final charge's relaxation energy. Light's energies are vertical ones, between the level and that band's edge. They're given where they lie in the gap and both charges keep the carrier on the defect, and don't show that it glows. A width is at half height, for a Gaussian. It takes one vibration along the line for all those in the cell, and so is narrower than they would give wherever soft and stiff ones both take part. A cross-section is for direct capture by many phonons alone, into one final structure, and is the coefficient over √(3kT/m), with the density-of-states mass. It leaves out capture through excited or hydrogen-like states, other vibrations, Auger capture and light, so a real one can be far larger. The carrier is taken to be in its band, though many oxides trap holes by themselves. A host's atom between the sites, with an empty site beside it, has sometimes just swung aside by about 1 Å, with its bonds whole. A small v is a vacancy.", "notes_with_values_in_HSE06_unless_they_name_another_method": ["Some of these results are doubtful; see the notes after them."], "band_gap_eV": {"HSE06": 3.14, "DD-r²SCAN": 3.5, "HISS": 3.68, "r²SCAN": 2.61}, "level_above_valence_band_eV": {"HSE06": 2.35, "DD-r²SCAN": 2.5, "HISS": 2.76, "r²SCAN": 1.96}, "distance_between_the_minima_u½Å": {"HSE06": 3.41, "DD-r²SCAN": 3.26, "HISS": 3.22, "r²SCAN": 3.47}, "longest_move_of_an_atom_Å": {"HSE06": 0.41, "DD-r²SCAN": 0.38, "HISS": 0.38, "r²SCAN": 0.41}, "part_of_each_relaxation_energy_from_ions_beyond_the_cell_eV": 0.09, "states": [{"charge": 1, "net_spin_μB": 0, "structure_in_HSE06": "One Ta lies between the sites, with 6 C at 2.11 to 2.46 Å and 6 Si at 2.25 to 2.66 Å. Of the host's other atoms, these have drawn apart: Si–C from 1.90 to 2.61 Å. Only an atom's twelve nearest neighbours are counted, and others may be as near as the last.", "relaxation_energy_eV": {"HSE06": 0.54, "DD-r²SCAN": 0.58, "HISS": 0.57, "r²SCAN": 0.57}, "phonon_energy_meV": {"HSE06": 23, "DD-r²SCAN": 23, "HISS": 23, "r²SCAN": 23}, "Huang_Rhys_factor": {"HSE06": 21.0, "DD-r²SCAN": 22.0, "HISS": 22.0, "r²SCAN": 21.0}}, {"charge": 0, "net_spin_μB": 1, "structure_in_HSE06": "One Ta lies between the sites, with 6 C at 2.20 to 2.36 Å and 6 Si at 2.24 to 2.48 Å. Only an atom's twelve nearest neighbours are counted, and others may be as near as the last.", "relaxation_energy_eV": {"HSE06": 0.47, "DD-r²SCAN": 0.49, "HISS": 0.49, "r²SCAN": 0.43}, "phonon_energy_meV": {"HSE06": 34, "DD-r²SCAN": 34, "HISS": 34, "r²SCAN": 33}, "Huang_Rhys_factor": {"HSE06": 12.0, "DD-r²SCAN": 13.0, "HISS": 12.0, "r²SCAN": 11.0}}], "electron_capture": {"reaction": "Ta_i(+1) + e⁻ → Ta_i(0)", "centre": "attractive", "energy_released_eV": {"HSE06": 0.79, "DD-r²SCAN": 1.0, "HISS": 0.93, "r²SCAN": 0.64}, "barrier_rests_on_an_extended_curve_in": "HSE06 and r²SCAN", "barrier_on_the_curves_eV": {"HSE06": "0.1 to 0.2, by where the extension begins", "DD-r²SCAN": "not found, as the level stops moving", "HISS": "not found, as the level stops moving"}, "Marcus's_barrier_eV": {"HSE06": 0.04, "DD-r²SCAN": 0.1, "HISS": 0.07, "r²SCAN": 0.01}, "emitted_light_eV": {"HSE06": 0.32, "DD-r²SCAN": 0.51, "HISS": 0.44, "r²SCAN": 0.21}, "its_width_at_0_K_eV": {"HSE06": 0.26, "DD-r²SCAN": 0.26, "HISS": 0.26}, "absorbed_light_that_frees_the_carrier_eV": {"HSE06": 1.33, "DD-r²SCAN": 1.58, "HISS": 1.49, "r²SCAN": 1.21}, "doubts_on_the_cross_section": "An attractive centre often captures much faster through its hydrogen-like states.", "direct_multiphonon_cross_section_at_300_K_cm²": {"r²SCAN": 1.2e-14}, "in_HSE06": {"coupling_eV_per_u½Å": 0.015, "coupling_taken_at": "Ta_i(0)", "Sommerfeld_factor_at_300_K": 9.5}}, "hole_capture": {"reaction": "Ta_i(0) + h⁺ → Ta_i(+1)", "centre": "neutral", "energy_released_eV": {"HSE06": 2.35, "DD-r²SCAN": 2.5, "HISS": 2.76, "r²SCAN": 1.96}, "barrier_rests_on_an_extended_curve_in": "HSE06, DD-r²SCAN and HISS", "barrier_on_the_curves_eV": {"HSE06": "over 2.5", "DD-r²SCAN": "over 2.5", "HISS": "over 2.5", "r²SCAN": "not found, as too few points count"}, "Marcus's_barrier_eV": {"HSE06": 1.69, "DD-r²SCAN": 1.8, "HISS": 2.35, "r²SCAN": 1.08}, "emitted_light_eV": {"HSE06": 1.81, "DD-r²SCAN": 1.92, "HISS": 2.19, "r²SCAN": 1.4}, "its_width_at_0_K_eV": {"HSE06": 0.3, "DD-r²SCAN": 0.31, "HISS": 0.31, "r²SCAN": 0.3}, "absorbed_light_that_frees_the_carrier_eV": {"HSE06": 2.82, "DD-r²SCAN": 2.99, "HISS": 3.24, "r²SCAN": 2.39}, "doubts_on_the_cross_section": "In HSE06 the capture releases over three times its relaxation energy, where one vibration gives far too little, and other routes usually take over.", "direct_multiphonon_cross_section_at_300_K_cm²": {"HSE06": "under 1e-24", "DD-r²SCAN": "under 1e-24", "HISS": "under 1e-24"}, "in_HSE06": {"coupling_eV_per_u½Å": 0.019, "coupling_taken_at": "Ta_i(0)", "Sommerfeld_factor_at_300_K": 1.0}}, "agreement_between_methods": {"the_level_lies": {"in the gap's upper half": "HSE06, DD-r²SCAN, HISS and r²SCAN"}, "the_electron's_capture_is": {"inverted": "HSE06, DD-r²SCAN, HISS and r²SCAN"}, "the_hole's_capture_is": {"inverted": "HSE06, DD-r²SCAN, HISS and r²SCAN"}, "range_of_λ_among_the_hybrids_as_percent_of_its_mean": 6}, "atoms_in_HSE06": {"orbital_that_takes_the_carrier": "By Löwdin's projections at x = 0.5 and one k-point, which can make like atoms differ, it has 48% on Ta1 (mostly d) and 10% on C1 (mostly p), and 5% on the half of the atoms that is furthest from the defect.", "bonds_and_near_distances_that_change_most_Å_from_+1_to_0": ["Si1–C1 2.609 → 1.987", "Si5–Ta1 2.658 → 2.477", "C1–Si4 1.890 → 1.989", "Si1–C4 1.916 → 2.015", "Si1–C5 1.916 → 2.015", "C6–Ta1 2.455 → 2.360"], "columns": "atom | place at x = 0, in Å from the defect's middle | move to x = 1, in Å | moments at x = 0 and 1, in μB | Bader charges likewise", "nearest_atoms": ["Ta1 | 0.00 0.00 0.00 | 0.12 0.07 0.01 | 0.00 0.37 | 0.66 0.46", "C1 | -1.46 -0.85 1.28 | -0.11 -0.06 -0.22 | 0.00 0.05 | -2.57 -2.78", "C2 | 0.17 1.91 1.10 | -0.04 0.10 -0.05 | 0.00 0.05 | -2.71 -2.78", "C3 | 1.74 -0.81 1.10 | 0.06 -0.08 -0.05 | 0.00 0.05 | -2.72 -2.78", "Si1 | -1.58 -0.91 -1.33 | -0.07 -0.04 0.40 | 0.00 0.03 | 2.46 2.66", "Si2 | 1.85 -0.89 -0.96 | 0.03 -0.05 0.03 | 0.00 0.03 | 2.65 2.66", "Si3 | 0.15 2.04 -0.97 | -0.03 0.06 0.04 | 0.00 0.03 | 2.65 2.66", "C4 | 0.13 -1.74 -1.58 | -0.01 -0.01 0.09 | 0.00 0.01 | -2.73 -2.69", "C5 | -1.45 0.98 -1.58 | -0.01 -0.01 0.09 | 0.00 0.01 | -2.73 -2.69", "C6 | 1.68 0.97 -1.51 | 0.01 0.01 0.02 | 0.00 0.00 | -2.74 -2.70", "Si4 | 0.11 -1.79 1.74 | 0.01 0.02 -0.08 | 0.00 0.05 | 2.80 2.70", "Si5 | 1.75 1.01 1.73 | -0.03 -0.02 -0.07 | 0.00 0.05 | 2.85 2.72"]}, "curves_in_HSE06": {"columns": "x | Q in u½Å | the cell's energy in eV above its own minimum, of Ta_i(+1) | of Ta_i(0). Brackets mark a point that the curve leaves out, as one charge's electrons are changing their state there or before it, and a dash one that wasn't obtained.", "points": ["-1.55 | -5.29 | 2.613 | –", "-1.17 | -3.98 | 1.409 | –", "-0.80 | -2.73 | 0.620 | –", "-0.50 | -1.72 | 0.226 | (0.637)", "0.00 | 0.00 | 0.000 | 0.378", "0.25 | 0.85 | 0.037 | 0.293", "0.50 | 1.71 | 0.127 | 0.189", "0.75 | 2.56 | 0.258 | 0.068", "1.00 | 3.41 | 0.454 | 0.000", "1.40 | 4.76 | 1.188 | 0.410", "1.46 | 4.99 | 1.435 | 0.613", "1.63 | 5.58 | (2.391) | 1.456", "1.78 | 6.07 | – | 2.682"]}, "host_crystal": {"primitive_cell_Å": ["3.0779 0.0000 0.0000", "-1.5390 2.6655 0.0000", "0.0000 0.0000 10.0772"], "supercell_matrix": [[0, 4, 0], [2, -1, -1], [-5, -2, 0]], "nearest_image_Å": 12.3, "means_over_directions_in_r²SCAN": {"optical_permittivity": 6.64, "static_permittivity": 10.0, "mean_longitudinal_optical_phonon_meV": 121}, "masses_of_one_band_and_valley_in_HSE06": {"electron": {"density_of_states": 0.35, "harmonic_mean": 0.34}, "hole": {"density_of_states": 1.6, "harmonic_mean": 0.68}}}, "notes_on_the_results": {"notes_with_values_in_HSE06_unless_they_name_another_method": ["At the other charge's structure Ta_i(+1) has a lower electronic state than the one whose values are given: by 0.08 eV in HSE06 (net spin 2 μB), 0.09 eV in DD-r²SCAN (net spin 2 μB), 0.08 eV in HISS (net spin 2 μB) and 0.06 eV in r²SCAN (net spin 2 μB).", "In DD-r²SCAN and HISS the level stops moving along the line before it reaches the conduction band. An excited state, which an extended curve may follow, or other motions could still take it there, so this doesn't show that electrons are captured slowly."]}, "run_times": ["HSE06 relaxation and search for lower electronic states in our DFT code, 3 runs (161 atoms): 24 to 35 s each on one H100.", "HSE06 in our DFT code: both charges' relaxations, the points of both curves, and the searches for lower electronic states (161 atoms): 222 s on one H100.", "HSE06 relaxation of the perfect supercell, and band edges in the primitive cell, in our DFT code (160 atoms): 12 s on one H200.", "HSE06 electron–phonon couplings with the band edges in our DFT code (161 atoms): 116 s on one H100.", "DD-r²SCAN in our DFT code: both charges' relaxations, the points of both curves, and the searches for lower electronic states (161 atoms): 283 s on one H100.", "DD-r²SCAN relaxation of the perfect supercell, and band edges in the primitive cell, in our DFT code (160 atoms): 15 s on one H100.", "HISS in our DFT code: both charges' relaxations, the points of both curves, and the searches for lower electronic states (161 atoms): 278 s on one H100.", "HISS relaxation of the perfect supercell, and band edges in the primitive cell, in our DFT code (160 atoms): 33 s on one H200.", "r²SCAN in our DFT code: both charges' relaxations, the points of both curves, and the searches for lower electronic states (161 atoms): 1,106 s on 32 vCPUs (AMD EPYC 9755).", "r²SCAN relaxation of the perfect supercell, and band edges in the primitive cell, in our DFT code (160 atoms): 17 s on 32 vCPUs (AMD EPYC)."]}